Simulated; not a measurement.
{"formula": "RbKMgCl4", "space_group": "I4mm", "property": "spin–orbit splittings at the band edges", "method": {"name": "r²SCAN with spin–orbit coupling", "program": "dft", "known_error": "In our tests on 11 semiconductors with no atom heavier than tellurium, r²SCAN's split-off energies were typically 5% under the measured ones (in Carrier and Wei, arXiv:cond-mat/0403409), while its gaps are usually too narrow, and its spin splittings have had only one test against measurement (Sakano et al., arXiv:1205.3005)."}, "notes": ["The bands, and so the gap, were made self-consistent with spin–orbit coupling, with no atom moved.", "Coordinates of k are in the reciprocal axes of the conventional cell.", "The remaining notes are on the crystal's structure and ground state.", "The gap of a halide in r²SCAN+rVV10 is typically 25 to 35% too narrow, by our tests."], "values": {"r²SCAN_gap_without_the_coupling_eV": 5.77, "r²SCAN_gap_with_the_coupling_eV": 5.77, "valence_top_at": "zone-boundary point k = (0.5, 0.5, 0)", "conduction_bottom_at": "Γ", "valence_spin_splitting_meV": 0, "valence_spin_splitting_coefficient_α_eV_Å": "under 0.05", "conduction_spin_splitting_meV": 0, "conduction_spin_splitting_coefficient_α_eV_Å": "under 0.05"}, "structure": {"cell": {"a": 4.922, "c": 15.826}, "sites": [["Rb", "2a", 0, 0, 0], ["K", "2a", 0, 0, 0.2849], ["Mg", "2a", 0, 0, 0.643], ["Cl", "2a", 0, 0, 0.484], ["Cl", "2a", 0, 0, 0.8006], ["Cl", "4b", 0, 0.5, 0.1453]], "relaxed_in": "r²SCAN+rVV10", "starting_structure": "a calculated one from the Alexandria database"}, "ground_state": {"method": "r²SCAN+rVV10", "program": "dft", "energy_above_hull_meV_per_atom": 11, "magnetic_order": "none"}, "notes_on_the_results": {"notes": ["Without the coupling, the valence edge at the zone-boundary point k = (0.5, 0.5, 0) has three levels within 251 meV. With it, the second pair of levels there lies 112 meV lower than the first, and the third 261 meV lower. The closest fit to one threefold level has a split-off energy of 63 meV. That doesn't count as a value, since unrelated levels can fit an energy so far under their spread by chance.", "Without the coupling, the conduction edge isn't a threefold level that lies clear of the other bands, so it gets no split-off energy.", "Spins at the valence edge: the band's two branches lie within 1 meV of each other. Near the zone-boundary point k = (0.5, 0.5, 0) they have no splitting that is linear in k, or one with a coefficient under 0.05 eV Å. The fit gives about 0.020, which is too small to be resolved here.", "Spins at the conduction edge: the band's two branches lie within 1 meV of each other. Near Γ they have no splitting that is linear in k, or one with a coefficient under 0.05 eV Å. The fit gives about 0.007, which is too small to be resolved here."]}, "run_times": {"this_property": ["r²SCAN single point, 2 runs (7 atoms): 6 s (75 k-points) and 11 s (243 k-points) on 4 vCPUs (Intel Xeon).", "r²SCAN single point with band energies, 2 runs (7 atoms, 75 k-points): 8 s (bands at 7 k-points) and 12 s (bands at 39 k-points) on 4 vCPUs (Intel Xeon).", "r²SCAN+SOC single point with band energies (7 atoms, 75 k-points, with a search for the band edges over many further k-points): 18 s on 16 vCPUs (Intel Xeon).", "Together these used 7.3 vCPU-minutes."]}}